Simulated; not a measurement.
{"formula": "KNiCl3", "space_group": "P6_3cm", "property": "surface energy and band edges", "of": {"face": "(2 1 -3 0)", "termination": "0.5 Cl (out of 2 Cl), with K0.5Cl0.5 (out of KNiCl) at 0.58 Å, half a plane of Cl at 1.27 Å, K0.5NiCl0.5 (out of KNiCl) at 1.87 Å, 1.5 Cl (out of 2 Cl) at 2.54 Å and KNiCl at 3.15 Å beneath it as cut"}, "method": {"name": "r²SCAN+U (U = 2.4 eV on Ni) on a slab", "program": "dft"}, "notes": ["The cut isn't flat, but goes round some atoms.", "The cut breaks 16.0 K–Cl (3.19 to 3.48 Å) bonds per nm², for the two new faces together.", "With a U, the d or f electrons at a face may have several states, and no other was sought.", "The slab is bare and stoichiometric. A learned potential (PET-OMat) chose its cut and starting positions, from which r²SCAN+U relaxed it, with its middle held.", "The remaining notes are on the crystal's structure and ground state.", "In our tests on five chlorides and bromides, the gap in r²SCAN with a U was up to 1.5 eV too narrow.", "r²SCAN+U can choose the wrong magnetic order, or give one to a crystal that really has none."], "caution": "Some of these results are doubtful; see the notes after them.", "values": {"surface_energy_J_per_m2": null, "ionisation_energy_eV": null, "electron_affinity_eV": null}, "structure": {"cell": {"a": 11.813, "c": 5.988}, "sites": [["K", "6c", 0.3355, 0, 0], ["Ni", "2a", 0, 0, 0.1587], ["Ni", "4b", "1/3", "2/3", 0.3157], ["Cl", "6c", 0.1604, 0, 0.4058], ["Cl", "12d", 0.1737, 0.5056, 0.5677]], "relaxed_in": "r²SCAN+U (U = 2.4 eV on Ni)", "starting_structure": "a measured one from the Crystallography Open Database", "slab": {"atoms": 150, "thickness_A": 19.3, "surface_cell": {"a": 5.99, "b": 31.26, "gamma": 90.0}}}, "ground_state": {"method": "r²SCAN+U", "program": "dft", "energy_above_hull_meV_per_atom": 0, "magnetic_order": "antiferromagnetic"}, "notes_on_the_results": {"notes": ["More than 3.5 Å below the face, neighbouring atoms move 0.5 Å against each other as the slab relaxes, so it may no longer be a piece of this crystal. So its figures are unreliable, and none is given as a value.", "The remaining notes are on the crystal's structure and ground state.", "In rougher runs, whose k-points may differ, another magnetic order lies only 2.3 meV per Ni above the one that is given, and has a gap in r²SCAN+U that is about 0.3 eV narrower."], "on_the_method": {"known_error": "None applies, since it gives no value."}}, "run_times": {"this_property": ["The learned potential PET-OMat, first guess at the structure, which DFT may not use (30 atoms): 11 s on 4 vCPUs (AMD EPYC).", "The learned potential PET-OMat, screening and relaxations of candidate slabs, 4 runs: from 46 s (at most 96 atoms, 1 face) to 4.6 min (at most 96 atoms, 7 faces) on 16 vCPUs, summing to 12 min.", "r²SCAN+U relaxation in a fixed cell, 5 runs (spin-polarised, cell with vacuum): from 42 s (60 atoms, 3 k-points, 4 steps) to 4.9 min (90 atoms, 3 k-points, 4 steps) on 16 vCPUs, summing to 10 min.", "r²SCAN+U relaxation in a fixed cell (150 atoms, 3 k-points, spin-polarised, cell with vacuum, 6 steps): 10 min on 32 vCPUs (Intel Xeon).", "r²SCAN+U single point, 11 runs (spin-polarised): from 35 s (30 atoms, 20 k-points) to 4.3 min (90 atoms, 4 k-points, cell with vacuum) on 16 vCPUs, summing to 17 min.", "r²SCAN+U single point with band energies, 4 runs (spin-polarised): from 25 s (30 atoms, 16 k-points, bands at 1 k-point) to 22 min (150 atoms, 4 k-points, bands at 14 k-points, cell with vacuum) on 16 vCPUs (Intel Xeon), summing to 41 min.", "HSE06 single point (30 atoms, 16 k-points, spin-polarised): 82 s on 32 vCPUs (AMD EPYC).", "HSE06 single point, 2 runs (spin-polarised, cell with vacuum): 5.4 min (30 atoms, 6 k-points) and 8.4 min (60 atoms, 3 k-points) on 16 vCPUs (Intel Xeon).", "Together these used 31 vCPU-hours.", "These runs were for 3 cuts of its faces together."]}}